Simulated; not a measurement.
{"formula": "Ta4Co5Sb5", "space_group": "I-4", "property": "Bader charges", "method": {"name": "r²SCAN, with Bader's analysis of the density", "program": "our DFT code", "known_error": "In our tests on over 100 crystals, our DFT code's and VASP's mean charges of an element differed by 0.01 e in the median, and by about 0.3 e at most, in perchlorates, where our DFT code's match a calculation with all the electrons."}, "notes": ["Sites are numbered by element in the order of the structure's list, and are given only where an element's atoms differ by 0.05 e or more.", "A Bader charge is not an oxidation state: in a salt it's usually smaller, and in an alloy it also counts how the atoms share the space.", "Our own script averages the atoms' charges, and gives any maximum of the density on a bond between two like atoms of a non-metal or metalloid to those atoms.", "The values leave out spin–orbit coupling.", "The remaining notes are on the crystal's structure and ground state.", "The gap in r²SCAN is typically 20 to 30% too narrow, by our tests."], "values": {"mean_charges_e": {"Ta": 1.26, "Co": -0.8, "Sb": -0.21}, "charges_of_unlike_sites_e": {"Co1": -0.92, "Co2": -0.77, "Sb1": -0.27, "Sb2": -0.2}, "mean_basin_volumes_Å3": {"Ta": 15.2, "Co": 14.8, "Sb": 23.8}}, "structure": {"cell": {"a": 9.262, "c": 5.913}, "sites": [["Ta", "8g", 0.0965, 0.199, 0.2546], ["Co", "2a", 0, 0, 0], ["Co", "8g", 0.1081, 0.7133, 0.4781], ["Sb", "2c", 0, 0.5, 0.25], ["Sb", "8g", 0.0913, 0.2177, 0.7556]], "relaxed_in": "r²SCAN", "starting_structure": "a calculated one from the Open Quantum Materials Database"}, "ground_state": {"method": "r²SCAN", "program": "our DFT code", "energy_above_hull_meV_per_atom": 0, "magnetic_order": "none"}, "run_times": {"this_property": ["Our DFT code, r²SCAN single point with Bader charges (14 atoms, 160 k-points): 79 s on 4 vCPUs (AMD EPYC)."]}}